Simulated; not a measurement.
{"formula": "Pd8InAl2", "space_group": "C2/m", "property": "optical response and colour of a metal", "method": {"name": "r²SCAN", "program": "dft", "known_error": "In our tests on 21 metals, its reflectance near 633 nm missed the measured one by 4 percentage points in the median, but by 19 to 28 in copper, TiN and AuAl₂, and in an earlier test by 38 in VN."}, "notes": ["The spectrum is that of independent particles, without local fields or spin–orbit coupling. The free electrons' damping isn't calculated, but taken as 0.1 eV. The transitions between bands are smeared by 0.1 eV, and their lifetimes, which would smooth peaks and dips, are left out.", "A reflectance is a flat surface's at normal incidence, and the colour is that of its mirror reflection in daylight. They and ε are means over polarisations. The film is free-standing and has that mean ε, and the sunlight is AM1.5G. The sphere is far smaller than the wavelength, and a value for a range is a mean over photon energy.", "The lowest plasmon is taken as the first energy at which ε₁ rises through zero with an ε₂ under 2, or under 5 if that zero is sharp."], "structure": {"cell": {"a": 13.724, "b": 4.072, "c": 6.291, "beta": 109.26}, "sites": [["Pd", "4i", 0.1056, 0, 0.4734], ["Pd", "4i", 0.1796, 0, 0.931], ["Pd", "4i", 0.3421, 0, 0.7719], ["Pd", "4i", 0.4583, 0, 0.2713], ["In", "2a", 0, 0, 0], ["Al", "4i", 0.283, 0, 0.3406]], "relaxed_in": "r²SCAN", "starting_structure": "a calculated one from the Alexandria database"}, "values": {"unscreened_plasma_energy_of_free_electrons_eV": 5.46, "least_unscreened_plasma_energy_over_polarisations_eV": 5.11, "polarisation_of_plasmon_and_onset": "in the direction in which the crystal conducts best", "lowest_plasmon_eV": null, "interband_onset_eV": null, "reflectance_percent": {"450 nm": 54, "550 nm": 58, "633 nm": 61, "650 nm": 62}, "permittivity_at_633_nm": {"ε1": -7.7, "ε2": 16}, "interband_ε2": {"0.5 eV": 61, "0.75 eV": 37, "1 eV": 26, "1.25 eV": 25, "1.5 eV": 20, "2 eV": 15, "3 eV": 9.3, "5 eV": 5.3}, "plasmonic_quality_−ε1/ε2_at_633_nm": 0.48, "colour_CIELAB": {"L*": 81, "a*": 0, "b*": 5, "C*": 5}, "sunlight_absorbed_by_an_opaque_piece_percent": 34, "daylight_through_a_10_nm_film_percent": 29, "width_of_hyperbolic_range_eV": 0.0, "absorption_of_a_small_sphere_in_water_um2_per_um3": {"400 to 700 nm": 22, "700 to 1350 nm": 5.1}, "mean_interband_ε2_from_800_to_2500_nm": 31}, "ground_state": {"method": "r²SCAN", "program": "dft", "energy_above_hull_meV_per_atom": 29, "magnetic_order": "none"}, "notes_on_the_results": {"notes": ["The free electrons' plasma energy is 5.46 eV (6.1 at 24° from c, 5.1 along b and 5.1 at 43° from a). The plasmon is given for light polarised in the direction in which the crystal conducts best. That polarisation's ε₁ first rises through zero at 4.92 eV, but with an ε₂ of 5.0 that is too damped to count as a plasmon. That polarisation has no plasmon up to 24 eV.", "For light polarised in the direction in which the crystal conducts best, the ε₂ of the transitions between bands is already over 1 at 0.3 eV, the lowest energy that is looked at, so no onset is given.", "The absorption of a small sphere of it in water has no strong, clear peak between 0.5 and 5 eV, but rises to 71 μm² per μm³ by 5 eV. The sphere's plasmon needs ε₁ near −3.5 and a small ε₂.", "From 4.90 eV to 5.78 eV, ε₁ is negative for one polarisation and positive for another, and that is the widest of several such stretches. But to count as hyperbolic it has to be larger in size than ε₂ in both, and no such range is 0.05 eV wide. Within that stretch it comes nearest at 5.39 eV, where ε is −0.60 + 5.3i at 45° from a and 0.31 + 5.2i along b."]}, "run_times": {"this_property": ["r²SCAN single point with independent-particle optics (11 atoms, 432 k-points, 175 bands, k·p interpolation between the k-points): 93 s on 16 vCPUs (AMD EPYC)."]}}